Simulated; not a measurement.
{"formula": "Dy", "space_group": "R-3m", "property": "orbital make-up of the electronic states", "method": {"name": "r²SCAN, with Löwdin's projections of the states", "program": "our DFT code", "known_error": "In our tests on 61 crystals, our DFT code and VASP agreed within 0.05 eV on a centre and 1 point on a share nine times in ten, but another choice of orbitals often changes a share by 10 to 60% of itself, and typically moves a centre by 0.1 eV, or by 0.3 for an early metal's d and 0.7 for a metal's p."}, "notes": ["Our DFT code projects the states on free atoms' orbitals, made orthogonal by Löwdin's method, and our own script averages over energy, so counts and shares are approximate.", "A shell's centre is the mean energy of the middle 80% of its filled states, over all its element's atoms, and its marks are the means around their 10% and 90% points. Its count includes its share of the bonds, so a formally empty shell has one too.", "Energies are from the Fermi level, and states are counted down to −17 eV. A shell may have gaps between its marks, so its centre is a mean and needn't be a level. Weight in a distant band can pull a mark far out, and the centre too.", "Densities of states are of both spins, and are converged to about 5%, except beside narrow peaks and in dips. Those at the Fermi level are averaged over about 0.1 eV, so beside a steep edge they take in its tail.", "The rest of the states lies in shells that aren't named, such as most elements' outer s, or in no orbital, as between the atoms. Most metals' empty p shells aren't projected on, so their neighbours' counts and shares take in part of that weight.", "The d shell of Dy is wide enough to take in part of the neighbours' states, so its weight in the filled states and at the Fermi level can be too high.", "The remaining notes are on the crystal's structure and ground state.", "Dy is calculated as trivalent, with its 4f electrons held in the core, so their moment and levels are left out. Its PAW file is pslibrary's, regenerated with an added f projector that was set by agreement with VASP.", "r²SCAN can give a metal moments that are too large, or that the real one lacks, and can choose the wrong order."], "values": {"filled_shells": {"Dy 5d": {"electrons_per_atom": 2.1, "centre_eV": -1.06, "lower_mark_eV": -2.2, "upper_mark_eV": -0.2}}, "states_at_the_fermi_level_per_eV_per_atom": 0.78, "mean_states_per_eV_per_atom_in_ranges_from_the_fermi_level": {"−1.5 to 0 eV": 1.11, "−0.3 to 0 eV": 0.98, "0 to 0.3 eV": 0.76, "0 to 1.5 eV": 1.4}, "shares_at_the_fermi_level_percent": {"Dy 5d": 90, "the rest": 10}, "states_at_the_fermi_level_per_eV_per_atom_of_its_element": {"Dy 5d": 0.7}}, "structure": {"cell": {"a": 3.588, "c": 25.791}, "sites": [["Dy", "3a", 0, 0, 0], ["Dy", "6c", 0, 0, 0.2224]], "relaxed_in": "r²SCAN", "starting_structure": "a calculated one from the Materials Project"}, "ground_state": {"method": "r²SCAN", "program": "our DFT code", "energy_above_hull_meV_per_atom": 0, "magnetic_order_without_4f_moments": "antiferromagnetic"}, "notes_on_the_results": {"notes": ["Within 1.5 eV of the Fermi level the density of states, per eV and atom and averaged over about 0.1 eV, is highest (2.02) at +0.45 eV. Within 1.5 eV of the Fermi level it is lowest (0.74) at +0.10 eV."]}, "run_times": {"this_property": ["Our DFT code, r²SCAN single point with density of states (3 atoms, 12×12×12 k-mesh, 21×21×21 k-mesh for the density of states, spin-polarised): 92 s on 16 vCPUs (AMD EPYC)."]}}